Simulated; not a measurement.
{"compound": "SiI4", "formula": "I4Si", "g_per_mol": 535.7, "smiles": "I[Si](I)(I)I", "crystal": "The start is a measured structure (Biehl and Schubert, 2000, Monatshefte fuer Chemie und verwandte Teile anderer Wissenschaften (109,1978-) 131 813; COD 1525681). As it's used here, it's in Pa-3 and is made of molecules, with 8 I4Si in a primitive cell.", "method": "Plane-wave PAW DFT in VASP 6.6.1, at 520 eV, without spin–orbit coupling. rev-vdW-DF2 relaxed the crystal, with its cell and in its starting symmetry unless a mode at Γ proved clearly unstable, and the free molecule. r²SCAN-D4, r²SCAN+rVV10 and, in all but the dearest crystals, PBE0-D4 are single points on those structures. The compound is taken to stay this crystal and to evaporate whole: melting, other crystal forms, the loss of a ligand and decomposition weren't calculated, so a value doesn't show that it can be sublimed. Each molecule is in a cube that keeps it over 9 Å from its images, with a dipole correction. The crystal's k-mesh is 2×2×2 for its energies, in a primitive cell of 11.8×11.8×11.8 Å. PBE0's exact exchange is cut off at 7 Å in both phases. No larger or smaller molecule was tried in the vapour. Every method shares rev-vdW-DF2's harmonic vibrations. The crystal has no thermal expansion or disorder, which overstates the entropy of sublimation and the pressure. The gas is ideal, with one conformer and any mirror image. Above its melting point the real pressure is the liquid's, which is lower. The vibrations come from finite differences, of 0.015 Å in the gas and 0.015 Å in the crystal, in a cell of 80 atoms at one k-point, with Phonopy and no dipole–dipole correction. Imaginary modes count as real, and none as under 8 cm⁻¹.", "known_errors": ["In a check against measurements, rev-vdW-DF2 met our marks for enthalpies and temperatures, but missed our mark for changes between like compounds. They're mostly halides, carbonyls, cyclopentadienyls and β-diketonates, with no amide or alkoxide. Some vibrations, single points and gases' shapes were redone after its first scores.", "On 69 measured crystals the enthalpy's mean error was 13% in rev-vdW-DF2, 13% in r²SCAN-D4, 19% in r²SCAN+rVV10 and 11% in PBE0-D4, with biases of +8%, +3%, +17% and +3%. Part of that is the measurements', as two of one compound differ by 13% on average, in the 39 that have several. In rev-vdW-DF2 the change between 92 like pairs was off by 14 kJ/mol (81% of its mean size), with the right sign in 40 of the 53 changes of 10 kJ/mol or more.", "On 29, the kelvins at which a measured pressure is reached were off by 8%, 12%, 8% and 12%, in that order of methods, and the pressures by a mean 1.0, 1.6, 1.0 and 1.7 powers of ten. For the 16 metal-organics, hypothetical packings included, log10 of the calculated pressure over the measured one averaged +1.2, +1.9, +0.1 and +2.4, and 9 M(acac)3's entropies of sublimation were 12 to 20% too high, which r²SCAN+rVV10's high enthalpies offset.", "Hypothetical packings were off by 24% in 25 enthalpies and 15% in 6 temperatures, in rev-vdW-DF2. The worst temperature, ZrBr4's, was off by -44%.", "A second DFT program, our DFT code, repeated 44 early crystals' static energies on the same structures. It differed by a mean 1.5% in r²SCAN+rVV10, but was always lower in rev-vdW-DF2: by 4 to 7% for compounds with carbon, and by up to 18% for halides.", "In small crystals, 680 eV (six tested) or finer grids (five) moved the static energies by 0.6% at most. Another 3 Å on the least vacuum and the mesh's least repeat (eleven) moved them by up to 0.3%, or 2% in SbI3. A larger cell for the vibrations moved six crystals' entropies by up to 1.6%, and their lowest optical modes by up to 7%, but in 39 whose first cell had forces of over 0.04 eV/Å it moved the entropy by up to 6%, and in 17 of those a low mode by 10 to 58%. ", "For a random 30 early molecules of over 35 atoms, a longer search of the gas's shapes, from another seed, gained at most 0.6 kJ/mol (0.3% of the static energy). "], "spin": {"net_unpaired_electrons": "0", "about": "No other spin of the crystal's own molecule was calculated."}, "sublimation": [{"change": "SiI4, crystal → SiI4, gas", "static_energy_kJ_per_mol": {"rev-vdW-DF2": 87.1, "r²SCAN-D4": 64.7, "r²SCAN+rVV10": 76.7, "PBE0-D4": 97.5, "range": "32.8 kJ/mol, 40% of their mean size"}, "enthalpy_at_298_K_kJ_per_mol": {"rev-vdW-DF2": 82.2, "r²SCAN-D4": 59.9, "r²SCAN+rVV10": 71.8, "PBE0-D4": 92.7, "range": "32.8 kJ/mol, 43% of their mean size"}, "entropy_at_298_K_and_1_bar_J_per_mol_K": 165, "zero_point_change_kJ_per_mol": -1.0}], "vapour_pressure_over_the_crystal": {"°C": [25, 50, 100, 150], "log10_Pa": {"rev-vdW-DF2": [-0.8, 0.3, 2.1, 3.4], "r²SCAN-D4": [3.1, 3.9, 5.2, 6.2], "r²SCAN+rVV10": [1.0, 2.0, 3.5, 4.7], "PBE0-D4": [-2.6, -1.4, 0.6, 2.1], "range": [5.7, 5.3, 4.6, 4.1]}, "K_at_which_it_is_133_Pa_(1_Torr)": {"rev-vdW-DF2": 374, "r²SCAN-D4": 272, "r²SCAN+rVV10": 326, "PBE0-D4": 423, "range": "151 K, 43% of their mean size"}}, "parts_of_the_first_static_energy_kJ_per_mol": {"parting_the_rigid_molecules_in_rev-vdW-DF2": 87.4, "their_relaxing_in_the_gas_in_rev-vdW-DF2": -0.3, "the_D4_term_of_r²SCAN-D4": 43.8, "the_D4_term_of_PBE0-D4": 105.2}, "in_rev-vdW-DF2": {"mean_bonds_Å": {"measured": {"Si–I": 2.424}, "relaxed_crystal": {"Si–I": 2.464}, "gas": {"Si–I": 2.454}}, "crystal": {"density_g_per_cm3": 4.31, "short_contacts_between_molecules_Å": {"I···I": 4.1}, "lowest_optical_modes_at_Γ_cm-1": "19 22 22 22 25 25 25 25 25 25 27 27", "space_group": "Pa-3", "hall_symbol": "-P 2ac 2ab 3", "cell_Å_and_degrees": [11.819, 11.819, 11.819, 90.0, 90.0, 90.0], "fractional_sites": "I 0.2494 0.2506 0.7494; I 0.0141 0.4955 0.7504; Si 0.1294 0.3706 0.6294"}, "gas": {"SiI4": {"search": "The learned potential OrbMol-v2 relaxed 8 shaken starts, with any groups turned, and no other isomer tried. DFT relaxed the shape that it has in the crystal's start, and the potential's lowest. They ended within 0.3 kJ/mol.", "dipole_D": 0.0, "symmetry_within_0.3_Å": {"symmetry_number": 12}, "lowest_modes_cm-1": "55 55 87 87 87 160 388 388 388", "structure_Å": "I -1.703 1.232 1.267; I 1.436 1.589 -1.198; I 1.365 -1.333 1.545; I -1.098 -1.488 -1.614; Si 0.000 0.000 0.000"}}}, "doubts": ["Some of these results are doubtful; see the notes after them."], "notes_on_the_results": {"doubts": ["One k-point may be too few for the crystal's vibrations (its gap is 2.6 eV, and their cell has forces of up to 0.05 eV/Å), so the entropy and its lowest modes are less sure."]}, "run_times": ["r²SCAN single point on a molecule, to choose its spin, in VASP (5 atoms): 51 s on 16 vCPUs (AMD EPYC).", "rev-vdW-DF2 relaxation of a crystal and its cell in VASP (40 atoms): 351 s on 16 vCPUs (AMD EPYC).", "rev-vdW-DF2 force constants of a crystal by finite differences in VASP (80 atoms): 3,373 s on 16 vCPUs (Intel Xeon).", "phonons and free energies from the force constants, in Phonopy (40 atoms): 2 s on 4 vCPUs (Intel Xeon).", "single points on a crystal, up to r²SCAN+rVV10, in VASP (40 atoms): 249 s on 16 vCPUs (AMD EPYC).", "single points on a crystal, up to PBE0, in VASP (40 atoms): 1,076 s on 16 vCPUs (AMD EPYC).", "rev-vdW-DF2 single point on a molecule in its crystal's shape, in VASP (5 atoms): 54 s on 16 vCPUs (AMD EPYC).", "a search of a molecule's shapes, with the learned potential OrbMol-v2 (5 atoms): 15 s on 8 vCPUs (AMD EPYC).", "rev-vdW-DF2 relaxation of a molecule in VASP, 2 runs (5 atoms): 83 to 118 s each on 16 vCPUs (AMD EPYC, Intel Xeon).", "rev-vdW-DF2 force constants of a molecule by finite differences in VASP (5 atoms): 327 s on 16 vCPUs (AMD EPYC).", "single points on a molecule, up to r²SCAN+rVV10, in VASP (5 atoms): 177 s on 16 vCPUs (AMD EPYC).", "single points on a molecule, up to PBE0, in VASP (5 atoms): 64 s on 16 vCPUs (AMD EPYC)."]}